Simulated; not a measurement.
{"material": "monolayer GaSe on Al(110)", "family": "contacts to monolayer semiconductors", "design": {"channel": "GaSe", "contact": "Al", "face": "(110)"}, "system": "monolayer GaSe on Al(110)", "channel": "GaSe", "contact": "Al", "contact_structure": "fcc", "contact_face": "(110)", "method": "One unstrained sheet on a slab of the contact, relaxed in r²SCAN+rVV10 by our DFT code, with 0.1 eV of Gaussian smearing, from a structure that the learned potential PET-MAD had chosen and relaxed. The free sheet's HSE06 band edges, with spin–orbit shifts from r²SCAN in VASP, are placed by the electrostatic potential at the sheet's innermost atoms. The values are the cells' weighted mean.", "check_against_measurements": {"summary": "Against published spectra of 18 monolayers on clean conductors (such as those of Bruix et al.), hole barriers were 0.20 eV off (root mean square, and 0.64 at worst), and the change from one channel to another 0.13 eV off, while three monolayer transistors' electron barriers (Xing et al. and Liu et al.) were 0.16 to 0.63 eV under the calculated ones. The change from one contact to another is much less sure: in those spectra it was 0.23 eV off, no better than predicting no change (0.20), and in devices, mostly of thicker flakes that were calculated as one sheet, it was 0.34 eV off against 0.42, a gain that rests on one laboratory's series, with only 5 of 14 large calculated changes measured at half their size or more. One more measured contact gave no result, as its relaxation didn't settle. A later comparison, with one spectrum each of MoSSe, WSSe, PtTe₂, phosphorene, arsenene and PbI₂ (such as that of Sakano et al.), was worse: their hole barriers were 0.38 eV off (0.73 for phosphorene), and a change of channel 0.41 eV, against 0.73 for predicting none. Beyond those, only the dichalcogenides of Mo and W, PtSe₂, InSe and GaSe were compared. The other properties, the metallic compounds and most of the other contacts weren't.", "properties": {"electron barrier": {"bar": "missed, with an error of 0.23 eV in a change of contact in spectra, against 0.20 for predicting no change, though it met the bar in devices and, over all the spectra, for a change of channel", "least_change_taken_as_resolved": "0.45 eV"}, "hole barrier": {"bar": "missed, with an error of 0.23 eV in a change of contact in spectra, against 0.20 for predicting no change, though it met the bar in devices and, over all the spectra, for a change of channel", "least_change_taken_as_resolved": "0.45 eV"}}, "failed": {"a barrier's change between two contacts, against spectra": "an error in a change of 0.23 eV, against a bar of 0.40 and 0.20 for predicting no change, though it beat that against devices"}}, "limits": "This is an ideal, clean and static contact to an undoped sheet, unlike a metal that is evaporated straight onto one. The free sheet's edges are moved rigidly, which leaves out the contact's screening of the gap and the mixing of their states. Barriers read from transistors can be far lower. Only pure Fe, Co and Ni have spin, and no charge density wave is looked for, though a contact's free top layer can relax into one. The sheet can shift one thin slab's work function by up to about 0.3 eV.", "definitions": "The electron barrier is the sheet's conduction edge less the Fermi level, and the hole barrier the Fermi level less its valence edge. The spacing is between the two facing planes of atoms. The work of separation parts the two without letting either relax.", "free_sheet": {"structure": "GaSe type", "lattice_A": [3.75, 3.75], "ionisation_energy_eV": 6.312, "electron_affinity_eV": 3.324}, "values": {"electron_barrier_eV": 0.639, "hole_barrier_eV": 2.349, "work_function_of_slab_underside_eV": 4.041, "vacuum_level_change_on_adding_sheet_eV": -0.063, "rigid_work_of_separation_J_per_m2": 0.324, "spacing_between_outer_planes_A": 3.036}, "cells": [{"contact_thickness": "6 planes", "contact_strains": [0.0175, -0.012], "area_A2": 158.34, "weight": 0.5, "values": {"electron_barrier_eV": 0.584, "hole_barrier_eV": 2.404, "work_function_of_slab_underside_eV": 3.943, "vacuum_level_change_on_adding_sheet_eV": -0.017, "rigid_work_of_separation_J_per_m2": 0.344, "spacing_between_outer_planes_A": 2.937}, "largest_force_eV_per_A": 0.009, "structure_from_learned_potential": {"cell_A": [[-1.875, 9.743, 0.0], [-15.001, -6.496, 0.0], [0.0, 0.0, 28.716]], "symbols": ["Ga", "Ga", "Se", "Se", "Ga", "Ga", "Se", "Se", "Ga", "Ga", "Se", "Se", "Ga", "Ga", "Se", "Se", "Ga", "Ga", "Se", "Se", "Ga", "Ga", "Se", "Se", "Ga", "Ga", "Se", "Se", "Ga", "Ga", "Se", "Se", "Ga", "Ga", "Se", "Se", "Ga", "Ga", "Se", "Se", "Ga", "Ga", "Se", "Se", "Ga", "Ga", "Se", "Se", "Ga", "Ga", "Se", "Se", "Al", "Al", "Al", "Al", "Al", "Al", "Al", "Al", "Al", "Al", "Al", "Al", "Al", "Al", "Al", "Al", "Al", "Al", "Al", "Al", "Al", "Al", "Al", "Al", "Al", "Al", "Al", "Al", "Al", "Al", "Al", "Al", "Al", "Al", "Al", "Al", "Al", "Al", "Al", "Al", "Al", "Al", "Al", "Al", "Al", "Al", "Al", "Al", "Al", "Al", "Al", "Al", "Al", "Al", "Al", "Al", "Al", "Al", "Al", "Al", "Al", "Al", "Al", "Al", "Al", "Al", "Al", "Al", "Al", "Al", "Al", "Al", "Al", "Al", "Al", "Al", "Al", "Al", "Al", "Al", "Al", "Al", "Al", "Al"], "positions_A": [[-13.449, -2.962, 20.539], [-13.461, -2.96, 18.086], [-13.449, -0.796, 21.707], [-13.444, -0.804, 16.896], [-15.329, 0.288, 20.55], [-15.314, 0.276, 18.102], [-15.329, 2.456, 21.712], [-15.311, 2.445, 16.922], [-9.703, -2.957, 20.544], [-9.685, -2.972, 18.087], [-9.703, -0.794, 21.711], [-9.691, -0.795, 16.893], [-11.576, 0.288, 20.539], [-11.584, 0.282, 18.086], [-11.575, 2.451, 21.711], [-11.565, 2.436, 16.891], [-13.45, 3.536, 20.549], [-13.43, 3.516, 18.098], [-13.451, 5.703, 21.712], [-13.428, 5.688, 16.904], [-7.834, 0.294, 20.544], [-7.83, 0.297, 18.088], [-7.834, 2.455, 21.716], [-7.833, 2.471, 16.892], [-9.705, 3.538, 20.541], [-9.708, 3.53, 18.089], [-9.705, 5.703, 21.71], [-9.703, 5.686, 16.886], [-4.086, 0.292, 20.536], [-4.078, 0.29, 18.08], [-4.084, 2.456, 21.707], [-4.108, 2.468, 16.905], [-5.963, 3.542, 20.55], [-5.971, 3.557, 18.1], [-5.963, 5.706, 21.716], [-5.963, 5.72, 16.896], [-7.834, 6.787, 20.539], [-7.831, 6.782, 18.084], [-7.833, 8.953, 21.705], [-7.85, 8.951, 16.892], [-0.328, 0.286, 20.542], [-0.342, 0.296, 18.092], [-0.328, 2.456, 21.701], [-0.326, 2.451, 16.895], [-2.209, 3.538, 20.54], [-2.198, 3.534, 18.086], [-2.207, 5.702, 21.711], [-2.213, 5.712, 16.923], [-4.086, 6.786, 20.552], [-4.097, 6.8, 18.106], [-4.084, 8.957, 21.707], [-4.085, 8.954, 16.898], [-0.023, 0.008, 13.833], [-0.928, 4.877, 13.846], [-2.526, 1.152, 13.85], [-3.487, 6.028, 13.86], [-5.076, 2.317, 13.904], [-6.68, -1.379, 13.929], [-6.02, 7.168, 13.878], [-7.643, 3.456, 13.927], [-9.268, -0.237, 13.951], [-10.877, -3.931, 13.933], [-10.178, 4.674, 13.92], [-11.802, 0.965, 13.878], [-13.421, -2.758, 13.844], [-14.342, 2.102, 13.884], [-12.927, -5.213, 12.661], [-13.861, -0.321, 12.615], [-0.474, 2.444, 12.599], [-1.41, 7.315, 12.657], [-3.02, 3.605, 12.656], [-4.628, -0.106, 12.66], [-3.967, 8.456, 12.613], [-5.577, 4.734, 12.643], [-7.18, 1.035, 12.667], [-8.779, -2.65, 12.67], [-8.11, 5.921, 12.657], [-9.712, 2.212, 12.66], [-11.316, -1.503, 12.662], [-12.255, 3.399, 12.649], [-10.849, -3.944, 11.11], [-11.786, 0.928, 11.11], [-13.394, -2.784, 11.11], [-14.331, 2.088, 11.11], [-0.938, 4.872, 11.11], [-2.545, 1.16, 11.11], [0.0, 0.0, 11.11], [-3.482, 6.032, 11.11], [-5.09, 2.32, 11.11], [-6.697, -1.392, 11.11], [-6.027, 7.192, 11.11], [-7.634, 3.48, 11.11], [-9.242, -0.232, 11.11], [-10.179, 4.64, 11.11], [-8.773, -2.668, 9.79], [-9.71, 2.204, 9.79], [-11.318, -1.508, 9.79], [-12.255, 3.364, 9.79], [-13.862, -0.348, 9.79], [-0.469, 2.436, 9.79], [-12.925, -5.22, 9.79], [-1.406, 7.308, 9.79], [-3.014, 3.596, 9.79], [-4.621, -0.116, 9.79], [-3.951, 8.468, 9.79], [-5.558, 4.756, 9.79], [-7.166, 1.044, 9.79], [-8.103, 5.916, 9.79], [-6.697, -1.392, 8.272], [-7.634, 3.48, 8.272], [-9.242, -0.232, 8.272], [-10.179, 4.64, 8.272], [-11.786, 0.928, 8.272], [-13.394, -2.784, 8.272], [-10.849, -3.944, 8.272], [-14.331, 2.088, 8.272], [-0.938, 4.872, 8.272], [-2.545, 1.16, 8.272], [0.0, 0.0, 8.272], [-3.482, 6.032, 8.272], [-5.09, 2.32, 8.272], [-6.027, 7.192, 8.272], [-4.621, -0.116, 7.0], [-5.558, 4.756, 7.0], [-7.166, 1.044, 7.0], [-8.103, 5.916, 7.0], [-9.71, 2.204, 7.0], [-11.318, -1.508, 7.0], [-8.773, -2.668, 7.0], [-12.255, 3.364, 7.0], [-13.862, -0.348, 7.0], [-0.469, 2.436, 7.0], [-12.925, -5.22, 7.0], [-1.406, 7.308, 7.0], [-3.014, 3.596, 7.0], [-3.951, 8.468, 7.0]]}, "structure_after_dft": {"cell_A": [[-1.875, 9.743, 0.0], [-15.001, -6.496, 0.0], [0.0, 0.0, 28.716]], "symbols": ["Ga", "Ga", "Se", "Se", "Ga", "Ga", "Se", "Se", "Ga", "Ga", "Se", "Se", "Ga", "Ga", "Se", "Se", "Ga", "Ga", "Se", "Se", "Ga", "Ga", "Se", "Se", "Ga", "Ga", "Se", "Se", "Ga", "Ga", "Se", "Se", "Ga", "Ga", "Se", "Se", "Ga", "Ga", "Se", "Se", "Ga", "Ga", "Se", "Se", "Ga", "Ga", "Se", "Se", "Ga", "Ga", "Se", "Se", "Al", "Al", "Al", "Al", "Al", "Al", "Al", "Al", "Al", "Al", "Al", "Al", "Al", "Al", "Al", "Al", "Al", "Al", "Al", "Al", "Al", "Al", "Al", "Al", "Al", "Al", "Al", "Al", "Al", "Al", "Al", "Al", "Al", "Al", "Al", "Al", "Al", "Al", "Al", "Al", "Al", "Al", "Al", "Al", "Al", "Al", "Al", "Al", "Al", "Al", "Al", "Al", "Al", "Al", "Al", "Al", "Al", "Al", "Al", "Al", "Al", "Al", "Al", "Al", "Al", "Al", "Al", "Al", "Al", "Al", "Al", "Al", "Al", "Al", "Al", "Al", "Al", "Al", "Al", "Al", "Al", "Al", "Al", "Al"], "positions_A": [[-13.439, -2.948, 20.469], [-13.461, -2.946, 18.034], [-13.431, -0.785, 21.636], [-13.438, -0.793, 16.843], [-15.312, 0.3, 20.484], [-15.299, 0.285, 18.053], [-15.311, 2.47, 21.637], [-15.303, 2.454, 16.875], [-9.682, -2.95, 20.466], [-9.675, -2.961, 18.03], [-9.686, -0.786, 21.624], [-9.686, -0.779, 16.852], [-11.562, 0.297, 20.47], [-11.585, 0.295, 18.037], [-11.558, 2.461, 21.633], [-11.557, 2.449, 16.843], [-13.434, 3.545, 20.476], [-13.42, 3.525, 18.044], [-13.434, 5.715, 21.624], [-13.425, 5.699, 16.86], [-7.812, 0.302, 20.472], [-7.816, 0.311, 18.036], [-7.819, 2.461, 21.64], [-7.817, 2.488, 16.851], [-9.687, 3.546, 20.473], [-9.702, 3.543, 18.04], [-9.687, 5.712, 21.631], [-9.688, 5.7, 16.842], [-4.062, 0.304, 20.472], [-4.059, 0.306, 18.034], [-4.065, 2.467, 21.637], [-4.092, 2.484, 16.864], [-5.944, 3.553, 20.49], [-5.956, 3.574, 18.057], [-5.948, 5.715, 21.654], [-5.943, 5.734, 16.857], [-7.812, 6.796, 20.475], [-7.817, 6.796, 18.039], [-7.814, 8.963, 21.63], [-7.833, 8.963, 16.848], [-0.317, 0.303, 20.484], [-0.332, 0.312, 18.049], [-0.309, 2.47, 21.64], [-0.318, 2.46, 16.845], [-2.188, 3.551, 20.478], [-2.179, 3.547, 18.042], [-2.189, 5.716, 21.644], [-2.201, 5.725, 16.881], [-4.071, 6.801, 20.498], [-4.084, 6.818, 18.066], [-4.068, 8.969, 21.65], [-4.067, 8.966, 16.855], [-0.012, 0.006, 13.878], [-0.927, 4.87, 13.898], [-2.525, 1.15, 13.89], [-3.476, 6.024, 13.903], [-5.07, 2.307, 13.935], [-6.681, -1.395, 13.946], [-6.012, 7.178, 13.909], [-7.634, 3.466, 13.94], [-9.257, -0.237, 13.961], [-10.87, -3.939, 13.957], [-10.181, 4.648, 13.931], [-11.802, 0.941, 13.901], [-13.412, -2.77, 13.88], [-14.341, 2.096, 13.93], [-12.919, -5.22, 12.676], [-13.865, -0.334, 12.628], [-0.469, 2.439, 12.616], [-1.403, 7.308, 12.676], [-3.012, 3.595, 12.672], [-4.622, -0.118, 12.666], [-3.952, 8.456, 12.628], [-5.56, 4.738, 12.655], [-7.168, 1.035, 12.674], [-8.777, -2.662, 12.674], [-8.103, 5.913, 12.665], [-9.707, 2.2, 12.667], [-11.312, -1.511, 12.67], [-12.26, 3.38, 12.654], [-10.849, -3.944, 11.142], [-11.786, 0.928, 11.142], [-13.394, -2.784, 11.142], [-14.331, 2.088, 11.142], [-0.938, 4.872, 11.142], [-2.545, 1.16, 11.142], [0.0, 0.0, 11.142], [-3.482, 6.032, 11.142], [-5.09, 2.32, 11.142], [-6.697, -1.392, 11.142], [-6.027, 7.192, 11.142], [-7.634, 3.48, 11.142], [-9.242, -0.232, 11.142], [-10.179, 4.64, 11.142], [-8.773, -2.668, 9.829], [-9.71, 2.204, 9.829], [-11.318, -1.508, 9.829], [-12.255, 3.364, 9.829], [-13.862, -0.348, 9.829], [-0.469, 2.436, 9.829], [-12.925, -5.22, 9.829], [-1.406, 7.308, 9.829], [-3.014, 3.596, 9.829], [-4.621, -0.116, 9.829], [-3.951, 8.468, 9.829], [-5.558, 4.756, 9.829], [-7.166, 1.044, 9.829], [-8.103, 5.916, 9.829], [-6.697, -1.392, 8.337], [-7.634, 3.48, 8.337], [-9.242, -0.232, 8.337], [-10.179, 4.64, 8.337], [-11.786, 0.928, 8.337], [-13.394, -2.784, 8.337], [-10.849, -3.944, 8.337], [-14.331, 2.088, 8.337], [-0.938, 4.872, 8.337], [-2.545, 1.16, 8.337], [0.0, 0.0, 8.337], [-3.482, 6.032, 8.337], [-5.09, 2.32, 8.337], [-6.027, 7.192, 8.337], [-4.621, -0.116, 7.064], [-5.558, 4.756, 7.064], [-7.166, 1.044, 7.064], [-8.103, 5.916, 7.064], [-9.71, 2.204, 7.064], [-11.318, -1.508, 7.064], [-8.773, -2.668, 7.064], [-12.255, 3.364, 7.064], [-13.862, -0.348, 7.064], [-0.469, 2.436, 7.064], [-12.925, -5.22, 7.064], [-1.406, 7.308, 7.064], [-3.014, 3.596, 7.064], [-3.951, 8.468, 7.064]]}}, {"contact_thickness": "7 planes", "contact_strains": [0.0175, -0.012], "area_A2": 158.34, "weight": 0.5, "values": {"electron_barrier_eV": 0.695, "hole_barrier_eV": 2.293, "work_function_of_slab_underside_eV": 4.138, "vacuum_level_change_on_adding_sheet_eV": -0.11, "rigid_work_of_separation_J_per_m2": 0.303, "spacing_between_outer_planes_A": 3.135}, "largest_force_eV_per_A": 0.039, "structure_from_learned_potential": {"cell_A": [[-1.875, 9.743, 0.0], [-15.001, -6.496, 0.0], [0.0, 0.0, 30.183]], "symbols": ["Ga", "Ga", "Se", "Se", "Ga", "Ga", "Se", "Se", "Ga", "Ga", "Se", "Se", "Ga", "Ga", "Se", "Se", "Ga", "Ga", "Se", "Se", "Ga", "Ga", "Se", "Se", "Ga", "Ga", "Se", "Se", "Ga", "Ga", "Se", "Se", "Ga", "Ga", "Se", "Se", "Ga", "Ga", "Se", "Se", "Ga", "Ga", "Se", "Se", "Ga", "Ga", "Se", "Se", "Ga", "Ga", "Se", "Se", "Al", "Al", "Al", "Al", "Al", "Al", "Al", "Al", "Al", "Al", "Al", "Al", "Al", "Al", "Al", "Al", "Al", "Al", "Al", "Al", "Al", "Al", "Al", "Al", "Al", "Al", "Al", "Al", "Al", "Al", "Al", "Al", "Al", "Al", "Al", "Al", "Al", "Al", "Al", "Al", "Al", "Al", "Al", "Al", "Al", "Al", "Al", "Al", "Al", "Al", "Al", "Al", "Al", "Al", "Al", "Al", "Al", "Al", "Al", "Al", "Al", "Al", "Al", "Al", "Al", "Al", "Al", "Al", "Al", "Al", "Al", "Al", "Al", "Al", "Al", "Al", "Al", "Al", "Al", "Al", "Al", "Al", "Al", "Al", "Al", "Al", "Al", "Al", "Al", "Al", "Al", "Al", "Al", "Al", "Al", "Al", "Al", "Al"], "positions_A": [[-15.239, 4.89, 22.008], [-15.214, 4.864, 19.547], [-15.236, 7.054, 23.177], [-15.24, 7.045, 18.357], [-17.112, 8.133, 22.01], [-17.128, 8.139, 19.555], [-17.112, 10.297, 23.182], [-17.103, 10.293, 18.353], [-11.494, 4.89, 22.016], [-11.509, 4.901, 19.565], [-11.494, 7.059, 23.176], [-11.492, 7.058, 18.356], [-13.369, 8.139, 22.002], [-13.347, 8.129, 19.538], [-13.366, 10.3, 23.179], [-13.386, 10.317, 18.362], [-15.242, 11.384, 22.013], [-15.26, 11.394, 19.56], [-15.243, 13.549, 23.181], [-15.233, 13.546, 18.352], [-9.616, 8.137, 22.012], [-9.625, 8.146, 19.56], [-9.616, 10.306, 23.173], [-9.621, 10.312, 18.369], [-11.496, 11.386, 22.01], [-11.483, 11.389, 19.552], [-11.494, 13.548, 23.183], [-11.512, 13.571, 18.377], [-5.862, 8.129, 22.017], [-5.863, 8.132, 19.567], [-5.861, 10.299, 23.175], [-5.854, 10.286, 18.376], [-7.737, 11.384, 22.009], [-7.738, 11.385, 19.556], [-7.737, 13.549, 23.177], [-7.733, 13.554, 18.382], [-9.619, 14.628, 22.017], [-9.613, 14.635, 19.566], [-9.617, 16.796, 23.18], [-9.62, 16.799, 18.386], [-2.108, 8.135, 22.013], [-2.09, 8.111, 19.56], [-2.108, 10.302, 23.18], [-2.092, 10.28, 18.368], [-3.983, 11.378, 22.009], [-3.992, 11.378, 19.554], [-3.983, 13.544, 23.178], [-3.976, 13.535, 18.362], [-5.858, 14.631, 22.014], [-5.851, 14.618, 19.563], [-5.858, 16.796, 23.182], [-5.84, 16.784, 18.383], [-0.013, 0.033, 15.402], [-0.97, 4.88, 15.338], [-2.581, 1.17, 15.319], [-3.494, 6.064, 15.347], [-5.096, 2.336, 15.306], [-6.701, -1.395, 15.313], [-6.044, 7.196, 15.298], [-7.624, 3.475, 15.302], [-9.22, -0.237, 15.326], [-10.835, -3.939, 15.344], [-10.179, 4.622, 15.362], [-11.786, 0.918, 15.412], [-13.4, -2.771, 15.428], [-14.342, 2.095, 15.349], [-12.938, -5.199, 14.091], [-13.862, -0.352, 14.094], [-0.464, 2.445, 14.094], [-1.415, 7.329, 14.068], [-3.022, 3.608, 14.048], [-4.634, -0.117, 14.048], [-3.945, 8.487, 14.079], [-5.556, 4.774, 14.053], [-7.17, 1.052, 14.042], [-8.779, -2.671, 14.051], [-8.124, 5.905, 14.068], [-9.732, 2.197, 14.088], [-11.336, -1.5, 14.094], [-12.26, 3.357, 14.073], [-10.849, -3.944, 12.579], [-11.786, 0.928, 12.579], [-13.394, -2.784, 12.579], [-14.331, 2.088, 12.579], [-0.938, 4.872, 12.579], [-2.545, 1.16, 12.579], [0.0, 0.0, 12.579], [-3.482, 6.032, 12.579], [-5.09, 2.32, 12.579], [-6.697, -1.392, 12.579], [-6.027, 7.192, 12.579], [-7.634, 3.48, 12.579], [-9.242, -0.232, 12.579], [-10.179, 4.64, 12.579], [-8.773, -2.668, 11.181], [-9.71, 2.204, 11.181], [-11.318, -1.508, 11.181], [-12.255, 3.364, 11.181], [-13.862, -0.348, 11.181], [-0.469, 2.436, 11.181], [-12.925, -5.22, 11.181], [-1.406, 7.308, 11.181], [-3.014, 3.596, 11.181], [-4.621, -0.116, 11.181], [-3.951, 8.468, 11.181], [-5.558, 4.756, 11.181], [-7.166, 1.044, 11.181], [-8.103, 5.916, 11.181], [-6.697, -1.392, 9.777], [-7.634, 3.48, 9.777], [-9.242, -0.232, 9.777], [-10.179, 4.64, 9.777], [-11.786, 0.928, 9.777], [-13.394, -2.784, 9.777], [-10.849, -3.944, 9.777], [-14.331, 2.088, 9.777], [-0.938, 4.872, 9.777], [-2.545, 1.16, 9.777], [0.0, 0.0, 9.777], [-3.482, 6.032, 9.777], [-5.09, 2.32, 9.777], [-6.027, 7.192, 9.777], [-4.621, -0.116, 8.314], [-5.558, 4.756, 8.314], [-7.166, 1.044, 8.314], [-8.103, 5.916, 8.314], [-9.71, 2.204, 8.314], [-11.318, -1.508, 8.314], [-8.773, -2.668, 8.314], [-12.255, 3.364, 8.314], [-13.862, -0.348, 8.314], [-0.469, 2.436, 8.314], [-12.925, -5.22, 8.314], [-1.406, 7.308, 8.314], [-3.014, 3.596, 8.314], [-3.951, 8.468, 8.314], [-2.545, 1.16, 7.0], [-3.482, 6.032, 7.0], [-5.09, 2.32, 7.0], [-6.027, 7.192, 7.0], [-7.634, 3.48, 7.0], [-9.242, -0.232, 7.0], [-6.697, -1.392, 7.0], [-10.179, 4.64, 7.0], [-11.786, 0.928, 7.0], [-13.394, -2.784, 7.0], [-10.849, -3.944, 7.0], [-14.331, 2.088, 7.0], [-0.938, 4.872, 7.0], [0.0, 0.0, 7.0]]}, "structure_after_dft": {"cell_A": [[-1.875, 9.743, 0.0], [-15.001, -6.496, 0.0], [0.0, 0.0, 30.183]], "symbols": ["Ga", "Ga", "Se", "Se", "Ga", "Ga", "Se", "Se", "Ga", "Ga", "Se", "Se", "Ga", "Ga", "Se", "Se", "Ga", "Ga", "Se", "Se", "Ga", "Ga", "Se", "Se", "Ga", "Ga", "Se", "Se", "Ga", "Ga", "Se", "Se", "Ga", "Ga", "Se", "Se", "Ga", "Ga", "Se", "Se", "Ga", "Ga", "Se", "Se", "Ga", "Ga", "Se", "Se", "Ga", "Ga", "Se", "Se", "Al", "Al", "Al", "Al", "Al", "Al", "Al", "Al", "Al", "Al", "Al", "Al", "Al", "Al", "Al", "Al", "Al", "Al", "Al", "Al", "Al", "Al", "Al", "Al", "Al", "Al", "Al", "Al", "Al", "Al", "Al", "Al", "Al", "Al", "Al", "Al", "Al", "Al", "Al", "Al", "Al", "Al", "Al", "Al", "Al", "Al", "Al", "Al", "Al", "Al", "Al", "Al", "Al", "Al", "Al", "Al", "Al", "Al", "Al", "Al", "Al", "Al", "Al", "Al", "Al", "Al", "Al", "Al", "Al", "Al", "Al", "Al", "Al", "Al", "Al", "Al", "Al", "Al", "Al", "Al", "Al", "Al", "Al", "Al", "Al", "Al", "Al", "Al", "Al", "Al", "Al", "Al", "Al", "Al", "Al", "Al", "Al", "Al"], "positions_A": [[-15.243, 4.88, 22.035], [-15.224, 4.865, 19.599], [-15.246, 7.043, 23.193], [-15.249, 7.043, 18.433], [-17.126, 8.122, 22.04], [-17.137, 8.13, 19.602], [-17.12, 10.285, 23.207], [-17.118, 10.286, 18.417], [-11.504, 4.885, 22.051], [-11.513, 4.894, 19.617], [-11.504, 7.05, 23.21], [-11.49, 7.05, 18.421], [-13.372, 8.127, 22.036], [-13.353, 8.122, 19.598], [-13.382, 10.288, 23.202], [-13.379, 10.307, 18.444], [-15.254, 11.376, 22.043], [-15.265, 11.386, 19.609], [-15.252, 13.539, 23.207], [-15.239, 13.54, 18.413], [-9.625, 8.135, 22.057], [-9.629, 8.139, 19.623], [-9.625, 10.3, 23.218], [-9.62, 10.302, 18.441], [-11.503, 11.374, 22.054], [-11.486, 11.379, 19.62], [-11.512, 13.537, 23.219], [-11.503, 13.554, 18.463], [-5.875, 8.12, 22.07], [-5.872, 8.123, 19.638], [-5.872, 10.291, 23.221], [-5.872, 10.278, 18.452], [-7.745, 11.38, 22.061], [-7.745, 11.376, 19.628], [-7.743, 13.545, 23.225], [-7.743, 13.544, 18.462], [-9.628, 14.619, 22.073], [-9.617, 14.624, 19.643], [-9.632, 16.788, 23.227], [-9.623, 16.786, 18.468], [-2.115, 8.127, 22.05], [-2.101, 8.109, 19.618], [-2.113, 10.295, 23.202], [-2.112, 10.278, 18.445], [-3.999, 11.367, 22.051], [-4.002, 11.371, 19.617], [-3.99, 13.533, 23.212], [-3.996, 13.527, 18.43], [-5.866, 14.624, 22.062], [-5.858, 14.611, 19.63], [-5.863, 16.791, 23.219], [-5.862, 16.778, 18.462], [-0.006, 0.01, 15.336], [-0.952, 4.881, 15.304], [-2.56, 1.169, 15.288], [-3.486, 6.043, 15.31], [-5.091, 2.323, 15.288], [-6.694, -1.394, 15.289], [-6.032, 7.194, 15.279], [-7.626, 3.471, 15.281], [-9.226, -0.245, 15.295], [-10.838, -3.951, 15.309], [-10.172, 4.633, 15.31], [-11.782, 0.922, 15.341], [-13.393, -2.779, 15.356], [-14.334, 2.091, 15.312], [-12.93, -5.21, 14.039], [-13.858, -0.352, 14.04], [-0.462, 2.439, 14.044], [-1.409, 7.318, 14.023], [-3.016, 3.604, 14.012], [-4.624, -0.114, 14.012], [-3.946, 8.472, 14.032], [-5.553, 4.758, 14.019], [-7.164, 1.041, 14.008], [-8.771, -2.675, 14.011], [-8.107, 5.912, 14.023], [-9.717, 2.198, 14.039], [-11.324, -1.507, 14.045], [-12.253, 3.356, 14.026], [-10.849, -3.944, 12.537], [-11.786, 0.928, 12.537], [-13.394, -2.784, 12.537], [-14.331, 2.088, 12.537], [-0.938, 4.872, 12.537], [-2.545, 1.16, 12.537], [0.0, 0.0, 12.537], [-3.482, 6.032, 12.537], [-5.09, 2.32, 12.537], [-6.697, -1.392, 12.537], [-6.027, 7.192, 12.537], [-7.634, 3.48, 12.537], [-9.242, -0.232, 12.537], [-10.179, 4.64, 12.537], [-8.773, -2.668, 11.143], [-9.71, 2.204, 11.143], [-11.318, -1.508, 11.143], [-12.255, 3.364, 11.143], [-13.862, -0.348, 11.143], [-0.469, 2.436, 11.143], [-12.925, -5.22, 11.143], [-1.406, 7.308, 11.143], [-3.014, 3.596, 11.143], [-4.621, -0.116, 11.143], [-3.951, 8.468, 11.143], [-5.558, 4.756, 11.143], [-7.166, 1.044, 11.143], [-8.103, 5.916, 11.143], [-6.697, -1.392, 9.751], [-7.634, 3.48, 9.751], [-9.242, -0.232, 9.751], [-10.179, 4.64, 9.751], [-11.786, 0.928, 9.751], [-13.394, -2.784, 9.751], [-10.849, -3.944, 9.751], [-14.331, 2.088, 9.751], [-0.938, 4.872, 9.751], [-2.545, 1.16, 9.751], [0.0, 0.0, 9.751], [-3.482, 6.032, 9.751], [-5.09, 2.32, 9.751], [-6.027, 7.192, 9.751], [-4.621, -0.116, 8.284], [-5.558, 4.756, 8.284], [-7.166, 1.044, 8.284], [-8.103, 5.916, 8.284], [-9.71, 2.204, 8.284], [-11.318, -1.508, 8.284], [-8.773, -2.668, 8.284], [-12.255, 3.364, 8.284], [-13.862, -0.348, 8.284], [-0.469, 2.436, 8.284], [-12.925, -5.22, 8.284], [-1.406, 7.308, 8.284], [-3.014, 3.596, 8.284], [-3.951, 8.468, 8.284], [-2.545, 1.16, 6.982], [-3.482, 6.032, 6.982], [-5.09, 2.32, 6.982], [-6.027, 7.192, 6.982], [-7.634, 3.48, 6.982], [-9.242, -0.232, 6.982], [-6.697, -1.392, 6.982], [-10.179, 4.64, 6.982], [-11.786, 0.928, 6.982], [-13.394, -2.784, 6.982], [-10.849, -3.944, 6.982], [-14.331, 2.088, 6.982], [-0.938, 4.872, 6.982], [0.0, 0.0, 6.982]]}}], "run_times": ["starting structure from the learned potential PET-MAD, 2 runs (136 to 150 atoms): 67 to 71 s each on 16 vCPUs (AMD EPYC, Intel Xeon).", "r²SCAN+rVV10 relaxation in our DFT code, 2 runs (136 to 150 atoms): 751 to 828 s each on 60 vCPUs (AMD EPYC, Intel Xeon).", "r²SCAN+rVV10 single point in our DFT code, 2 runs (136 to 150 atoms): 163 to 198 s each on 60 vCPUs (Intel Xeon).", "r²SCAN+rVV10 single points on the whole and its two parts in our DFT code, 2 runs (136 to 150 atoms): 209 to 317 s each on 60 vCPUs (Intel Xeon)."]}